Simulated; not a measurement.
{"formula": "BaZn2AlSi", "space_group": "I4mm", "property": "plasma frequency and Fermi velocity", "method": {"name": "r²SCAN", "program": "The DFT code and BoltzTraP2 26.3.1", "known_error": "In our tests on 28 metals, its plasma frequencies missed the measured ones by 13% in the median and were mostly too high, most of all in the magnets Fe and FeSn, at 1.7 and 2.6 times the measured."}, "notes": ["BoltzTraP2 interpolated the bands from 180 irreducible k-points. The sums over the Fermi surface are at 300 K, without spin–orbit coupling. The plasma frequency is Drude's, unscreened. All electrons are taken to have one mean free path λ, which isn't calculated. Correlations that make electrons heavier are left out."], "values": {"plasma_frequency_eV": 4.34, "rms_fermi_velocity_1e5_m_per_s": 6.97, "resistivity_times_mean_free_path_1e-16_ohm_m2": 19.5, "lowest_plasma_frequency_eV": 3.39, "highest_plasma_frequency_eV": 4.74, "resistivity_times_mean_free_path_along_best_axis_1e-16_ohm_m2": 17.4, "resistivity_times_mean_free_path_along_worst_axis_1e-16_ohm_m2": 25.4}, "structure": {"cell": {"a": 4.46, "c": 10.784}, "sites": [["Ba", "2a", 0, 0, 0], ["Zn", "4b", 0, 0.5, 0.2474], ["Al", "2a", 0, 0, 0.3794], ["Si", "2a", 0, 0, 0.62]], "relaxed_in": "r²SCAN", "starting_structure": "a calculated one from the Open Quantum Materials Database"}, "ground_state": {"method": "r²SCAN", "program": "dft", "energy_above_hull_meV_per_atom": 43, "magnetic_order": "none"}, "notes_on_the_results": {"notes": ["The plasma frequency is 4.74 eV in the ab plane and 3.39 along c, with a root mean square of 4.34. On their own k-mesh, these sums have 0.32 states per eV and atom at the Fermi level.", "The resistivity times λ is 17.4 × 10⁻¹⁶ Ω m² in the ab plane and 25.4 along c, with a harmonic mean of 19.5."]}, "run_times": {"this_property": ["r²SCAN single point with band energies, 3 runs (5 atoms, 400 k-points): from 16 s (bands at 180 k-points) to 32 s (bands at 320 k-points) on 4 vCPUs (AMD EPYC), summing to 65 s.", "BoltzTraP2, band interpolation and Boltzmann transport, 2 runs (5 atoms, 3 bands): 8 s (180 irreducible k-points) and 9 s (89 irreducible k-points) on 4 vCPUs (AMD EPYC).", "Together these used 5.5 vCPU-minutes."]}}